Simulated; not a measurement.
{"formula": "Tl3Cr2PuS6", "space_group": "C2/m", "property": "relaxed structure and formation energy", "method": {"name": "r²SCAN", "program": "dft", "known_error": "On compounds of Pa to Cm in our tests, with or without rVV10, it missed over 50 measured formation enthalpies by 0.07 to 0.08 eV per atom and 147 volumes by 2.2% on average."}, "notes": ["A learned potential took the relaxation's first steps, and DFT finished it. No distortion of lower symmetry was looked for, except any that an order of spins or orbitals brings, so the crystal may be unstable against one.", "The values with spin–orbit coupling rest on a further run, with no atom moved and the spins started along c. All the others leave it out. With Pa to Cm we haven't tested the coupling's effect on the formation energy against measurement, and it can differ much between functionals and between programs.", "The hull is built from a list of measured and predicted phases of these elements, in the same method. Most of those were relaxed by a learned potential and then loosely by DFT, which in a few left the potential's cell as it was.", "In our tests the cohesive energies of 22 transition metals missed by 0.4 eV per atom on average, and a compound carries its elements' errors in proportion.", "In our tests the cohesive energies of Th to Cm missed by up to 1 eV per atom.", "Without spin–orbit coupling, which lowers free atoms of Tl, Pb, Bi and Po, the cohesive energy is too high.", "The density takes Pu's mass number as 244.", "A label such as Tl1 counts that element's sites, in the structure's order.", "Our list of phases has no other structure of this formula, so none was compared.", "A partly filled 5f shell has several states in r²SCAN, and a calculation can end in one that is up to 0.1 eV per atom above the lowest, with another gap and another ranking of the magnetic orders.", "The moments on plutonium are the spins alone, without the orbital moment, which opposes the spin and is usually as large or larger. The real moments on plutonium, and their order, may be quite different, or they may vanish. With five 5f electrons plutonium's real moment is about 1 μB at most, and with six it is zero, so a larger spin here doesn't mean a larger real moment.", "Plutonium has no stable isotope, so this crystal is radioactive.", "r²SCAN can give a metal moments that are too large, or that the real one lacks, and can choose the wrong order."], "caution": "Some of these results are doubtful; see the notes after them.", "values": {"formation_energy_eV_per_atom": -1.034, "energy_above_hull_meV_per_atom": 52, "cohesive_energy_eV_per_atom": 3.88, "band_gap_eV": 0.0, "states_at_fermi_level_per_eV_per_atom": 0.14, "unenhanced_sommerfeld_coefficient_mJ_per_K2_per_mol_of_atoms": 0.32, "density_g_per_cm3": 7.03, "volume_Å3_per_atom": 22.72, "magnetic_order": "ferromagnetic", "kind_of_order_is_decided_in_this_method": true, "net_moment_μB_per_formula_unit": 11.0, "formation_energy_with_spin_orbit_eV_per_atom": -0.997, "band_gap_with_spin_orbit_eV": 0.0, "states_at_fermi_level_with_spin_orbit_per_eV_per_atom": 0.25, "dimensions_of_bonding": 3, "is_polar": false, "nearest_neighbours_Å": {"Cr–S": 2.44, "Pu–S": 2.72, "Tl–S": 3.1}, "neighbours": {"Tl1": "6 S (2 at 3.11 and 4 at 3.25 Å) and 6 Tl (4 at 3.72 and 2 at 3.82 Å)", "Tl2": "6 S (2 at 3.10, 2 at 3.27 and 2 at 3.28 Å) and 6 Tl at 3.49 to 3.88 Å", "Cr": "6 S (2 at 2.44, 2 at 2.49 and 2 at 2.50 Å) [CrS₆ octahedron, angles 81 to 96°]", "Pu": "6 S (2 at 2.72 and 4 at 2.76 Å) [PuS₆ octahedron, angles 82 to 98°]", "S1": "2 Cr at 2.44 Å (99° apart), 1 Pu at 2.72 Å and 3 Tl (1 at 3.11 and 2 at 3.27 Å)", "S2": "2 Cr at 2.49 and 2.50 Å (98° apart), 1 Pu at 2.76 Å and 3 Tl (1 at 3.10, 1 at 3.25 and 1 at 3.28 Å)"}, "shortest_distances_of_other_pairs_Å": {"Cr–Pu": 3.7, "Cr–Cr": 3.73}, "lowest_mixture_of_other_formulas": [{"formula": "TlCr3S5", "space_group": "C2/m", "share_of_atoms": 0.5, "formation_energy_eV_per_atom": -0.988, "structure_is_from": "the Materials Project"}, {"formula": "Tl3PuS3", "space_group": "P2_1/m", "share_of_atoms": 0.454, "formation_energy_eV_per_atom": -1.084, "structure_is_from": "Alexandria"}, {"formula": "Pu2S3", "space_group": "Pnma", "share_of_atoms": 0.046, "formation_energy_eV_per_atom": -2.167, "structure_is_by_analogy": true}], "energy_above_that_mixture_meV_per_atom": 52}, "structure": {"cell": {"a": 6.557, "b": 11.136, "c": 7.764, "beta": 105.89}, "sites": [["Tl", "2a", 0, 0, 0], ["Tl", "4g", 0, 0.3431, 0], ["Cr", "4h", 0, 0.1673, 0.5], ["Pu", "2d", 0, 0.5, 0.5], ["S", "4i", 0.1921, 0, 0.675], ["S", "8j", 0.2484, 0.317, 0.6876]], "relaxed_in": "r²SCAN", "before_relaxation": {"source": "a calculated one from the Alexandria database", "space_group": "C2/m", "cell": {"a": 6.382, "b": 11.05, "c": 7.993, "beta": 106.19}, "sites": [["Tl", "2a", 0, 0, 0], ["Tl", "4g", 0, 0.3387, 0], ["Cr", "4h", 0, 0.1665, 0.5], ["Pu", "2d", 0, 0.5, 0.5], ["S", "4i", 0.1966, 0, 0.6763], ["S", "8j", 0.245, 0.3176, 0.6798]]}}, "notes_on_the_results": {"notes": ["The states at the Fermi level are averaged over about 0.1 eV. Its bands overlap so little that this average may be what gives it most of them, so they and the Sommerfeld coefficient are only rough.", "Through its 6 S, each Tl shares edges with 6 Tl, 4 Cr and 2 Pu, and corners with 4 Cr and 2 Pu. Through its 6 S, Cr shares edges with 6 Tl, 3 Cr and 3 Pu, and corners with 6 Tl. Through its 6 S, Pu shares edges with 6 Tl and 6 Cr, and corners with 6 Tl.", "The formation energy is relative to hcp Tl, antiferromagnetic bcc Cr, distorted δ-Pu (not its usual form, antiferromagnetic in r²SCAN, unlike the real metal) and orthorhombic S₈.", "It has no gap, as the valence and conduction bands overlap, by at least 0.04 eV. r²SCAN puts the filled 5f levels of plutonium too high and the empty ones too low, which can close a gap, and then makes its magnetic order unreliable.", "With spin–orbit coupling it has no gap, as the valence and conduction bands, of both spins together, touch. Without it there is none, as they overlap by at least 0.04 eV.", "Its bands, in r²SCAN, touch or overlap only slightly, and that functional can close a real gap."]}, "run_times": {"relaxation_and_ground_state": ["The learned potential PET-OMat, first guess at the structure, which DFT may not use (12 atoms): 6 s on 4 vCPUs (AMD EPYC).", "r²SCAN single point (12 atoms, 45 k-points, spin-polarised): 79 s on 4 vCPUs (Intel Xeon).", "r²SCAN single point, 19 runs (spin-polarised, light settings): from 14 s (12 atoms, 180 k-points) to 7.9 min (48 atoms, 60 k-points) on 16 vCPUs, summing to 33 min.", "r²SCAN relaxation, 4 runs (spin-polarised): from 2.9 min (12 atoms, 360 k-points, 2 steps) to 8.0 min (12 atoms, 180 k-points, 14 steps) on 16 vCPUs (Intel Xeon), summing to 21 min.", "r²SCAN single point with band energies, 3 runs (12 atoms, 384 k-points, spin-polarised): from 2.5 min (bands at 227 k-points) to 2.5 min (bands at 32 k-points) on 16 vCPUs (Intel Xeon), summing to 7.5 min.", "r²SCAN single point with density of states (12 atoms, 63 k-points, 504-point k-mesh for the density of states, spin-polarised): 34 s on 16 vCPUs (Intel Xeon).", "r²SCAN+SOC single point with density of states (12 atoms, 63 k-points, 504-point k-mesh for the density of states): 4.5 min on 16 vCPUs (Intel Xeon).", "r²SCAN+SOC single point with band energies (12 atoms, 63 k-points, bands at 16 k-points): 87 s on 16 vCPUs (AMD EPYC).", "Together these used 18 vCPU-hours."]}}